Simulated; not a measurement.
{"fragment": "SiH2Cl", "formula": "SiH2Cl", "covered_by": "F*, 21 in the cell, or 16.9 a nm²", "face": "tetragonal MoSi₂(112)", "about": "Part of a network of reactions for the thermal atomic layer deposition of MoSi2 on itself. The slab was cut from the crystal at rev-vdW-DF2's lattice (a = 3.215, c = 7.867 Å), and is 8.3 Å thick, with its lowest 57% of atoms held and Si outermost. In rev-vdW-DF2 it had the lowest surface energy of 19 endings of 9 low-index faces that aren't polar, each in its smallest cell, at chemical potentials midway between those of the film's equilibria with its two neighbouring solids. In rev-vdW-DF2's tests of this slab with Cl, CO and an adatom, a finer k-mesh than the energies' moved an energy of adsorption by up to 0.02 eV (1.8%), a wider cell (where the site was the same) by 0.03 eV (2.3%), and more held layers by 0.09 eV (7.4%), where the percentages are of those energies' mean size. Its outer atoms shift off their symmetric places, in patterns that lie within 0.02 eV a cell of one another. The film is taken to be this form of the crystal, though it may grow in another, or be amorphous.", "method": "Plane-wave PAW DFT in our DFT code. rev-vdW-DF2 made the structures and vibrations, from starts that learned potentials proposed, and r²SCAN+rVV10, optB88-vdW and RPBE are single points on those structures. optB88-vdW is close kin to rev-vdW-DF2, so their agreement shows little. RPBE has no dispersion, so it binds large fragments too weakly, to the slab and to each other. A star marks what is adsorbed. Energies are electronic, with no zero-point energy unless they say so. PET-MAD ran with D3 dispersion. The slab is Mo24Si60, with its lowest 48 atoms held, in a cell of 1.24 nm² by 25 Å, with a dipole correction. Its k-mesh is 2×2 shifted for structures and 3×3 for energies, which are extrapolated from a Gaussian smearing of 0.2 eV. Each energy had a search for lower electronic states. rev-vdW-DF2's also tested for a magnet, and the other methods have spin only where it found one. In a bond or a structure the slab's atoms are marked (s) and the layer's (l), and z is from the slab's highest atom under the layer alone. Atoms count as bonded within 1.22 times the sum of their covalent radii plus 0.1 Å, and hollows of different stacking aren't told apart. Wavenumbers are with the slab held still, so by the reduced mass the stretch of a bond to one of its atoms is too low, by up to about half where that atom is much the lighter. The layer is held still too, so the stretch of a heavy atom's bond to one of its light atoms can be several times too low. The layer's copies are spectators, and whatever the equation names is added to them. Every structure has that same count, which stay whole on the slab but are arranged anew, and its energy is taken against the layer alone, as its own search arranged it, which needn't be the lowest way. What is added can squeeze the spectators into the rest of a small cell, which can cost more than on a wide face at this coverage. Only a metal atom that is added, bare or in a complex, may bond to spectators, and not if one of its ligands is their like. Any other bond to one counts as another species, and so as another step. Whether such a layer would form, or last at a process's temperature, isn't tested here.", "the_layer_alone_in_rev-vdW-DF2": {"copies_by_their_bonds": {"F to 1 Si": 11, "F to 2 Si": 6, "F to 1 Mo and 1 Si": 4}, "it_rebuilds_the_face": "It moves atoms of the slab by up to about 1.4 Å."}, "known_errors": ["Against 9 binding energies of H, O and small molecules on Ru, Rh and Ir, derived from measurements, the mean absolute error was 0.33 eV (29% of the mean size) in rev-vdW-DF2, 0.49 (43%) in r²SCAN+rVV10, 0.33 (29%) in optB88-vdW and 0.29 (25%) in RPBE. In rev-vdW-DF2, all of them were too strong. RPBE's error is mostly that of NH₃ and two alkanes, which it binds too weakly or not at all. In rev-vdW-DF2, 7 differences between them of over 0.2 eV (0.61 on average) were 25% off, and 100% had the right sign. So rev-vdW-DF2 missed our pass mark (0.2 eV and 25%, with differences under 50% off and 85% right in sign). Trends between faces are barely tested. No measured case had a halogen, a precursor or a large ligand, or was on Mo or a compound.", "That check is of clean faces. Among spectators only two values were checked, water's binding among O on Ru and CO's barrier to burning among O on Rh (with 0.44 of a layer, against the measured 0.5), and the mean absolute error was 0.18 eV (20% of the mean size) in rev-vdW-DF2, 0.33 (37%) in r²SCAN+rVV10, 0.18 (21%) in optB88-vdW and 0.27 (30%) in RPBE. These are too few for a pass.", "A lower arrangement may exist. A fragment that is no step's reactant has seldom had such a start.", "Of 161 random states and tops on covered faces, a search twice as long from another seed found one lower by over 0.1 eV for 29 (18%), by 1.12 eV at most, and only a higher one for 25. It found one for 1 of the 2 that had none.", "In 14 random cases with no spin in the narrower cells, VASP's r²SCAN+rVV10 gave the saddles' heights over their two ends within 0.008 eV of this program's on average (1.0% of their mean size), and 0.04 eV at worst."], "search": "The learned potential PET-MAD relaxed 124 starts, and then 64 changes to the lowest. Some were set aside, as one of the slab's atoms left its site (42 starts); a spectator rose out of contact with the slab (16 starts); it bonded to a spectator (16 starts). Another learned potential relaxed the lowest again. DFT relaxed 3 of the proposed structures.", "reaction": "SiH4(g) + HCl(g) → SiH2Cl* + 1.5 H2(g)", "its_energy_eV": {"covered": {"rev-vdW-DF2": -0.02, "r²SCAN+rVV10": -0.1, "optB88-vdW": -0.25, "RPBE": 0.73, "range": "0.98 eV, 356% of their mean size (0.23 eV without RPBE)", "signs": "differ, but only by RPBE's"}, "clean": {"rev-vdW-DF2": -1.66, "r²SCAN+rVV10": -1.76, "optB88-vdW": -1.73, "RPBE": -1.16}}, "rise_from_the_clean_face_eV": {"rev-vdW-DF2": 1.64, "r²SCAN+rVV10": 1.65, "optB88-vdW": 1.48, "RPBE": 1.89, "range": "0.41 eV, 25% of their mean size (0.17 eV without RPBE)", "signs": "agree"}, "in_rev-vdW-DF2": {"bonded": "Si to 1 Si", "bonded_on_the_clean_face": "Si to 1 Si", "bonds_to_the_slab_Å": {"Si1–Si(s)": [2.39]}, "own_bonds_Å": {"Si1–H2": 1.49, "Si1–H3": 1.49, "Si1–Cl4": 2.05}, "bader_charge_e": 0.34, "bader_charges_e": {"Si1": 2.27, "H2": -0.6, "H3": -0.61, "Cl4": -0.72}, "work_function_eV": {"the_layer_alone": 6.63, "with_it": 6.32}, "wavenumbers_cm-1": "42 59 90 123 281 461 548 663 769 891 2170 2193", "to_the_nearest_spectators_Å": ["Si1–F(l) 3.07", "Si1–F(l) 3.22", "Si1–F(l) 3.26"], "structure_Å": "Si1 0.00 0.00 2.28; H2 1.36 -0.28 2.80; H3 -0.46 1.37 2.62; Cl4 -1.33 -1.38 3.00; Si(s) 0.26 -0.05 -0.09; F(l) 1.12 1.39 -0.22; F(l) -2.69 0.36 0.54; F(l) 0.28 -2.72 0.50"}, "doubts": ["Some of these results are doubtful; see the notes after them."], "notes_on_the_results": {"doubts": ["SiH2Cl*, with the layer, moves an atom of the slab by about 1.47 Å, so it doesn't simply lie on the face as that was cut.", "In rev-vdW-DF2 1 of 5 starts of SiH2Cl* on the clean face didn't stay as they were. The lowest of those became SiHCl* + H*, 0.42 eV below the given state, which may be short-lived."]}, "run_times": ["a search for a fragment's layers with the learned potential PET-MAD (113 atoms): 2,383 s on 16 vCPUs (AMD EPYC).", "anneals by molecular dynamics, and relaxations with a learned potential, and not DFT (105 atoms): 128 s on one shared H100.", "relaxations with a learned potential, and not DFT, 2 runs (105 to 109 atoms): 2 s each on one shared H100.", "rev-vdW-DF2 relaxation of a slab in our DFT code, 8 runs (105 to 109 atoms): 60 to 470 s each on 16 vCPUs (AMD EPYC, Intel Xeon).", "rev-vdW-DF2 single point on a slab in our DFT code, with a search for lower electronic states, 3 runs (105 to 109 atoms): 41 to 501 s each on 16 vCPUs (AMD EPYC, Intel Xeon).", "a search for a fragment's poses with the learned potential PET-MAD (88 atoms): 205 s on 16 vCPUs (AMD EPYC).", "a search for a fragment's poses among spectators with the learned potential PET-MAD (109 atoms): 1,159 s on 16 vCPUs (AMD EPYC).", "r²SCAN+rVV10 single point on a slab in our DFT code, with a search for lower electronic states, 2 runs (105 to 109 atoms): 104 to 132 s each on 16 vCPUs (AMD EPYC).", "optB88-vdW single point on a slab in our DFT code, with a search for lower electronic states, 2 runs (105 to 109 atoms): 36 to 99 s each on 16 vCPUs (AMD EPYC, Intel Xeon).", "RPBE single point on a slab in our DFT code, with a search for lower electronic states, 2 runs (105 to 109 atoms): 29 to 35 s each on 16 vCPUs (AMD EPYC).", "rev-vdW-DF2 force constants of an adsorbate by finite differences in our DFT code (109 atoms): 323 s on 16 vCPUs (AMD EPYC)."]}